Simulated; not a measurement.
{"formula": "Mn4AuS8", "space_group": "F-43m", "property": "relaxed structure and formation energy", "method": {"name": "r²SCAN", "program": "dft", "known_error": "On magnetic metals in our tests, it missed measured formation enthalpies by 0.08 eV per atom and volumes by 2% on average. Its competing phases and elements may have used any of our builds. Put on one zero, their energies agreed within 0.13 meV per atom in nine of ten, but about one magnetic run in fifty ended in another state."}, "notes": ["A learned potential took the relaxation's first steps, and DFT finished it. No distortion of lower symmetry was looked for, except any that an order of spins or orbitals brings, so the crystal may be unstable against one.", "The values with spin–orbit coupling rest on a further run, with no atom moved and the spins started along c. All the others leave it out.", "The hull is built from a list of measured and predicted phases of these elements, in the same method. Most of those were relaxed by a learned potential and then loosely by DFT, which in a few left the potential's cell as it was.", "In our tests the cohesive energies of 22 transition metals missed by 0.4 eV per atom on average, and a compound carries its elements' errors in proportion.", "The states at the Fermi level are averaged over about 0.1 eV.", "A label such as S1 counts that element's sites, in the structure's order.", "Our list of phases has no other structure of this formula, so none was compared.", "Without a U, r²SCAN can turn an insulating sulfide or selenide with moments into a metal, as r²SCAN did GaV₄S₈ in our tests, though most such metals had no gap in HSE06 either.", "r²SCAN can give a metal moments that are too large, or that the real one lacks, and can choose the wrong order."], "structure": {"cell": {"a": 9.948}, "sites": [["Au", "4a", 0, 0, 0], ["Mn", "16e", 0.3794, 0.3794, 0.3794], ["S", "16e", 0.1387, 0.1387, 0.1387], ["S", "16e", 0.6169, 0.6169, 0.6169]], "relaxed_in": "r²SCAN", "before_relaxation": {"source": "a guess, made by putting other elements into a known structure and scaling its cell", "space_group": "F-43m", "cell": {"a": 9.689}, "sites": [["Au", "4a", 0, 0, 0], ["Mn", "16e", 0.3773, 0.3773, 0.3773], ["S", "16e", 0.1371, 0.1371, 0.1371], ["S", "16e", 0.6125, 0.6125, 0.6125]]}}, "values": {"formation_energy_eV_per_atom": -0.69, "energy_above_hull_meV_per_atom": 43, "cohesive_energy_eV_per_atom": 3.77, "band_gap_eV": 0.0, "states_at_fermi_level_per_eV_per_atom": 0.35, "unenhanced_sommerfeld_coefficient_mJ_per_K2_per_mol_of_atoms": 0.82, "density_g_per_cm3": 4.54, "volume_Å3_per_atom": 18.93, "magnetic_order": "ferromagnetic", "kind_of_order_is_decided_in_this_method": true, "net_moment_μB_per_formula_unit": 13.0, "formation_energy_with_spin_orbit_eV_per_atom": -0.692, "band_gap_with_spin_orbit_eV": 0.0, "states_at_fermi_level_with_spin_orbit_per_eV_per_atom": 0.35, "dimensions_of_bonding": 3, "is_polar": false, "nearest_neighbours_Å": {"Mn–S": 2.36, "Au–S": 2.39}, "neighbours": {"Au": "4 S at 2.39 Å [AuS₄ tetrahedron]", "Mn": "6 S (3 at 2.36 and 3 at 2.41 Å) [MnS₆ octahedron, angles 81 to 95°]", "S1": "1 Au at 2.39 Å and 3 Mn at 2.41 Å", "S2": "3 Mn at 2.36 Å"}, "shortest_distances_of_other_pairs_Å": {"Mn–Mn": 3.39}, "lowest_mixture_of_other_formulas": [{"formula": "MnS2", "space_group": "P-3m1", "share_of_atoms": 0.692, "formation_energy_eV_per_atom": -0.782, "structure_is_by_analogy": true}, {"formula": "AuS", "space_group": "C2/m", "share_of_atoms": 0.154, "formation_energy_eV_per_atom": -0.126, "structure_is_from": "our own calculations"}, {"formula": "MnS", "space_group": "F-43m", "share_of_atoms": 0.154, "formation_energy_eV_per_atom": -1.12, "structure_is_from": "the Materials Project"}], "energy_above_that_mixture_meV_per_atom": 43}, "notes_on_the_results": {"notes": ["Through its 4 S, Au shares corners with 12 Mn. Through its 6 S, Mn shares edges with 6 Mn, and corners with 3 Au.", "The formation energy is relative to antiferromagnetic δ-Mn (lower in r²SCAN than its usual form), fcc Au and orthorhombic S₈.", "The MnS in the mixture lies 45 meV per atom below its usual form, which is in space group Fm-3m (COD 9008675)."]}, "run_times": {"relaxation_and_ground_state": ["The learned potential PET-OMat, first guess at the structure, which DFT may not use (13 atoms): 7 s on 4 vCPUs (AMD EPYC).", "r²SCAN single point, 4 runs (spin-polarised): from 15 s (13 atoms, 4×4×4 k-mesh) to 50 s (26 atoms, 36 k-points) on 4 vCPUs (AMD EPYC), summing to 1.9 min.", "r²SCAN single point, 8 runs (spin-polarised): from 10 s (13 atoms, 6×6×6 k-mesh, light settings) to 42 s (26 atoms, 256 k-points) on 16 vCPUs (AMD EPYC), summing to 2.6 min.", "r²SCAN relaxation, 4 runs (spin-polarised): from 15 s (13 atoms, 6×6×6 k-mesh, 6 steps) to 41 s (26 atoms, 96 k-points, 5 steps) on 16 vCPUs (AMD EPYC), summing to 2.0 min.", "r²SCAN single point with band energies, 2 runs (13 atoms, 8×8×8 k-mesh, spin-polarised): 13 s (bands at 2 k-points) and 22 s (bands at 45 k-points) on 16 vCPUs (AMD EPYC).", "r²SCAN single point with density of states (13 atoms, 4×4×4 k-mesh, 8×8×8 k-mesh for the density of states, spin-polarised): 31 s on 4 vCPUs (AMD EPYC).", "r²SCAN+SOC single point with density of states (13 atoms, 4×4×4 k-mesh, 8×8×8 k-mesh for the density of states): 30 s on 16 vCPUs (AMD EPYC).", "Together these used 1.7 vCPU-hours."]}}